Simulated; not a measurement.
{"formula": "NiPdPtSn", "space_group": "P4/nmm", "property": "optical response and colour of a metal", "method": {"name": "r²SCAN", "program": "dft", "known_error": "In our tests on 21 metals, its reflectance near 633 nm missed the measured one by 4 percentage points in the median, but by 19 to 28 in copper, TiN and AuAl₂, and in an earlier test by 38 in VN."}, "notes": ["The spectrum is that of independent particles, without local fields or spin–orbit coupling. The free electrons' damping isn't calculated, but taken as 0.1 eV. The transitions between bands are smeared by 0.1 eV, and their lifetimes, which would smooth peaks and dips, are left out.", "A reflectance is a flat surface's at normal incidence, and the colour is that of its mirror reflection in daylight. They and ε are means over polarisations. The film is free-standing and has that mean ε, and the sunlight is AM1.5G. The sphere is far smaller than the wavelength, and a value for a range is a mean over photon energy.", "The lowest plasmon is taken as the first energy at which ε₁ rises through zero with an ε₂ under 2, or under 5 if that zero is sharp. The strongest peak of energy loss can lie far higher. Over 8 eV ε₁ often grazes zero, so the plasmon can be many eV wide, and another zero could have counted. Its energy hasn't been tested against measurement."], "values": {"unscreened_plasma_energy_of_free_electrons_eV": 4.98, "least_unscreened_plasma_energy_over_polarisations_eV": 4.49, "polarisation_of_plasmon_and_onset": "along c", "lowest_plasmon_eV": 14.62, "interband_onset_eV": null, "reflectance_percent": {"450 nm": 51, "550 nm": 54, "633 nm": 58, "650 nm": 59}, "permittivity_at_633_nm": {"ε1": -4.9, "ε2": 17}, "interband_ε2": {"0.5 eV": 60, "0.75 eV": 39, "1 eV": 35, "1.25 eV": 24, "1.5 eV": 20, "2 eV": 16, "3 eV": 10, "5 eV": 7.2}, "plasmonic_quality_−ε1/ε2_at_633_nm": 0.29, "colour_CIELAB": {"L*": 79, "a*": 2, "b*": 4, "C*": 4}, "sunlight_absorbed_by_an_opaque_piece_percent": 38, "daylight_through_a_10_nm_film_percent": 28, "width_of_hyperbolic_range_eV": 0.0, "absorption_of_a_small_sphere_in_water_um2_per_um3": {"400 to 700 nm": 20, "700 to 1350 nm": 5.3}, "mean_interband_ε2_from_800_to_2500_nm": 33}, "structure": {"origin_choice": 2, "cell": {"a": 4.024, "c": 7.437}, "sites": [["Ni", "2a", 0.75, 0.25, 0], ["Pd", "2b", 0.75, 0.25, 0.5], ["Pt", "2c", 0.25, 0.25, 0.2232], ["Sn", "2c", 0.25, 0.25, 0.761]], "relaxed_in": "r²SCAN", "starting_structure": "a calculated one from the Alexandria database"}, "ground_state": {"method": "r²SCAN", "program": "dft", "energy_above_hull_meV_per_atom": 89, "magnetic_order": "none"}, "notes_on_the_results": {"notes": ["The free electrons' plasma energy is 4.98 eV (4.5 across c and 5.8 along c). The plasmon is given for light polarised along c, where the crystal conducts best. That polarisation's ε₁ first rises through zero at 3.48 eV, but with an ε₂ of 7.3 that is too damped to count as a plasmon. The lowest zero that is sharp, or has little loss, is the plasmon at 14.62 eV.", "Up to 8 eV, the mean ε₂ of the transitions between bands has a local peak of 8.5 at 5.5 eV. For light polarised along c, the ε₂ of the transitions between bands is already over 1 at 0.3 eV, the lowest energy that is looked at, so no onset is given. A clear window, in which it stays under 1 just above the plasmon, is looked for only where the plasmon lies under 5 eV.", "At 633 nm, depending on the polarisation, it reflects 56% across c and 61% along c, a contrast of 5 points.", "The absorption of a small sphere of it in water has no strong, clear peak between 0.5 and 5 eV, but rises to 46 μm² per μm³ by 5 eV. The sphere's plasmon needs ε₁ near −3.5 and a small ε₂.", "From 6.30 eV to 6.58 eV, ε₁ is negative for one polarisation and positive for another, and that is the widest of several such stretches. But to count as hyperbolic it has to be larger in size than ε₂ in both, and no such range is 0.05 eV wide. Within that stretch it comes nearest at 6.40 eV, where ε is −0.48 + 7.0i across c and 0.05 + 6.4i along c."]}, "run_times": {"this_property": ["r²SCAN single point with independent-particle optics (8 atoms, 486 k-points, 140 bands, k·p interpolation between the k-points): 3.2 min on 4 vCPUs (Intel Xeon)."]}}